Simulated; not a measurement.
{"formula": "Cs3PuCl7", "space_group": "Cm", "property": "relaxed structure and formation energy", "method": {"name": "r²SCAN+U (U = 1 eV on Pu)", "program": "dft", "known_error": "On 18 oxides and halides of Np and Pu in our tests, each left out of the fit of its elements' energies, it missed measured formation enthalpies by 0.04 eV per atom on average, but, partly against estimated enthalpies, it put some halides 0.05 to 0.27 too low."}, "notes": ["A learned potential took the relaxation's first steps, and DFT finished it. No distortion of lower symmetry was looked for, except any that an order of spins or orbitals brings, so the crystal may be unstable against one.", "The values with spin–orbit coupling rest on a further run, with no atom moved and the spins started along c. All the others leave it out.", "The hull is built from a list of measured and predicted phases of these elements, in the same method. Most of those were relaxed by a learned potential and then loosely by DFT, which in a few left the potential's cell as it was.", "The energies of the metals with a U, and of O₂, F₂ and Cl₂, each have a shift that is fitted to measured formation enthalpies.", "The density takes Pu's mass number as 244.", "A label such as Cs1 counts that element's sites, in the structure's order.", "The formation energy is relative to bcc Cs, Pu's fitted energy and Cl₂'s fitted energy.", "Our list of phases has no other structure of this formula, so none was compared.", "The moments on plutonium are the spins alone, without the orbital moment, which opposes the spin and is usually as large or larger. The real moments on plutonium, and their order, may be quite different, or they may vanish.", "Plutonium has no stable isotope, so this crystal is radioactive.", "The formation energy isn't corrected for spin–orbit coupling.", "In our tests on NpO₂ and PuO₂, the gap in r²SCAN+U was 0.9 to 1.4 eV too narrow (against the measured gaps in McCleskey et al., J. Appl. Phys. 113, 013515, 2013).", "r²SCAN+U can choose the wrong magnetic order, or give one to a crystal that really has none."], "caution": "Some of these results are doubtful; see the notes after them.", "structure": {"cell": {"a": 9.464, "b": 10.11, "c": 9.27, "beta": 109.78}, "sites": [["Cs", "2a", 0, 0, 0], ["Cs", "4b", 0.0864, 0.2622, 0.5427], ["Pu", "2a", 0.5006, 0, 0.0622], ["Cl", "2a", 0.3817, 0, 0.283], ["Cl", "2a", 0.5992, 0, 0.8301], ["Cl", "2a", 0.8841, 0, 0.6135], ["Cl", "4b", 0.1872, 0.3194, 0.2139], ["Cl", "4b", 0.3087, 0.1773, 0.9103]], "relaxed_in": "r²SCAN+U (U = 1 eV on Pu)", "before_relaxation": {"source": "a calculated one from the Alexandria database", "space_group": "Cm", "cell": {"a": 9.903, "b": 10.218, "c": 9.222, "beta": 108.3}, "sites": [["Cs", "2a", 0, 0, 0], ["Cs", "4b", 0.0901, 0.2669, 0.5548], ["Pu", "2a", 0.4911, 0, 0.0664], ["Cl", "2a", 0.3744, 0, 0.2885], ["Cl", "2a", 0.6064, 0, 0.8464], ["Cl", "2a", 0.8942, 0, 0.6135], ["Cl", "4b", 0.1617, 0.3166, 0.2096], ["Cl", "4b", 0.3135, 0.1769, 0.9169]]}}, "values": {"formation_energy_eV_per_atom": -2.206, "energy_above_hull_meV_per_atom": 48, "band_gap_eV": 1.27, "gap_is_direct": false, "least_direct_gap_eV": 1.29, "density_g_per_cm3": 3.55, "volume_Å3_per_atom": 37.94, "magnetic_order": "ferromagnetic", "kind_of_order_is_decided_in_this_method": false, "net_moment_μB_per_formula_unit": 4.0, "band_gap_with_spin_orbit_eV": 1.42, "dimensions_of_bonding": 3, "is_polar": true, "nearest_neighbours_Å": {"Pu–Cl": 2.6, "Cs–Cl": 3.37}, "neighbours": {"Cs1": "9 Cl at 3.37 to 3.89 Å [2 more Cl at 4.47 Å]", "Cs2": "7 Cl (6 at 3.45 to 3.59 and 1 at 4.06 Å)", "Pu": "6 Cl (4 at 2.60, 1 at 2.62 and 1 at 2.65 Å) [PuCl₆ octahedron, angles 86 to 95°]", "Cl1, Cl2 and Cl5": "1 Pu at 2.60 to 2.65 Å and 3 Cs at 3.45 to 3.75 Å", "Cl3": "5 Cs (1 at 3.37, 2 at 3.46 and 2 at 3.59 Å)", "Cl4": "1 Pu at 2.60 Å and 3 Cs (1 at 3.54, 1 at 3.89 and 1 at 4.06 Å)"}, "lowest_mixture_of_other_formulas": [{"formula": "Cs2PuCl6", "space_group": "P-3m1", "share_of_atoms": 0.818, "formation_energy_eV_per_atom": -2.257, "structure_is_from": "the Materials Project"}, {"formula": "CsCl", "space_group": "Pm-3m", "share_of_atoms": 0.182, "formation_energy_eV_per_atom": -2.236, "structure_is_from": "the Materials Project"}], "energy_above_that_mixture_meV_per_atom": 48}, "notes_on_the_results": {"notes": ["Another state ties with parallel spins, which are shown by convention.", "The lowest orders that were compared lie within 1 meV per magnetic atom of each other, so in this method the crystal would order only below about 10 K, if at all, unless other pairs of spins couple more strongly.", "The magnetic order is undecided, since the lowest states are too close to rank with confidence.", "Occupations of the f shells' natural orbitals, out of 1 for each spin, with U = 1 eV on Pu: Pu, majority 0.99 × 4, 0.20, 0.19, 0.08 and minority 0.12 × 2, 0.09, 0.04 × 2, 0.03, 0.00. These 5f orbitals are found without spin–orbit coupling, which would mix them, so the real states are combinations of them.", "The electrons with a U may settle in several states, and this is the lowest that a search found in this cell.", "The band gap is indirect, from a point near k = (0.28, 0, −0.2) to the zone-boundary point k = (1, 0, −0.5). Both edges of the gap belong to the majority spin. The least direct gap within one spin lies at a point near k = (0.43, 0, −0.34). Here k is in the reciprocal axes of the conventional cell."]}, "run_times": {"relaxation_and_ground_state": ["The learned potential PET-OMat, first guess at the structure, which DFT may not use (11 atoms): 10 s on 4 vCPUs (AMD EPYC).", "r²SCAN+U single point, 12 runs (spin-polarised): from 33 s (11 atoms, 12 k-points, light settings) to 2.5 min (11 atoms, 24 k-points) on 4 vCPUs (Intel Xeon), summing to 13 min.", "r²SCAN+U single point, 2 runs (22 atoms, 12 k-points, spin-polarised, light settings): 20 to 21 s each on 16 vCPUs (Intel Xeon).", "r²SCAN+U search for the lowest filling of the orbitals, 2 runs (11 atoms, 9 k-points, spin-polarised, light settings): 43 to 67 s each on 4 vCPUs (Intel Xeon).", "r²SCAN+U relaxation, 4 runs (spin-polarised): from 2.4 min (11 atoms, 96 k-points, 2 steps) to 4.5 min (22 atoms, 48 k-points, 2 steps) on 16 vCPUs (Intel Xeon), summing to 12 min.", "r²SCAN+U single point with band energies, 2 runs (11 atoms, 96 k-points, spin-polarised): 64 s (bands at 41 k-points) and 74 s (bands at 45 k-points) on 16 vCPUs (Intel Xeon).", "r²SCAN+U single point with band energies (11 atoms, 18 k-points, bands at 16 k-points, spin-polarised): 1.8 min on 4 vCPUs (Intel Xeon).", "r²SCAN+U+SOC single point with band energies, 2 runs (11 atoms, 18 k-points): 4.6 min (bands at 16 k-points) and 12 min (with a search for the band edges over many further k-points) on 16 vCPUs (Intel Xeon).", "Together these used 9.5 vCPU-hours."]}}